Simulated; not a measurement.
{"formula": "NbRh3", "space_group": "Pm-3m", "property": "the elastic constants, and the bulk, shear and Young's moduli", "method": {"name": "small strains, starting from the crystal as relaxed in vdW-DF2", "program": "VASP 6.6.1", "run_in": "vdW-DF2", "as_run": ["VASP strained the relaxed crystal, in vdW-DF2."], "in_general": "The cell is strained slightly along each independent direction, its atoms are relaxed, and the elastic constants are read from the stresses, in the ground state's own method and magnetic order. The moduli are Hill's means for a dense polycrystal at 0 K. They say how a perfect crystal gives at first, and nothing of when it yields or breaks. Our DFT code, VASP or ABINIT gives the forces and stresses, and our own scripts fit the constants to them. Outside our DFT code they also relax the atoms, and they correct VASP's stress for its cutoff."}, "notes": ["VASP strained the relaxed crystal, in vdW-DF2."], "structure": {"cell": {"a": 3.993}, "sites": [["Nb", "1a", 0, 0, 0], ["Rh", "3c", 0, 0.5, 0.5]], "relaxed_in": "vdW-DF2", "starting_structure": "a measured one from the Crystallography Open Database"}, "values": {"bulk_modulus_in_GPa": 202, "shear_modulus_in_GPa": 116, "Young's_modulus_in_GPa": 291}, "notes_on_the_results": {"notes": ["Elastic constants in GPa (atoms relaxed under strains of about 2%): C₁₁ = 318, C₁₂ = 144, C₄₄ = 140.", "A polycrystal, by Hill's mean: bulk modulus 202 GPa, shear modulus 116 GPa, Young's modulus 291 GPa, Poisson's ratio 0.26."]}, "run_times": {"this_calculation": ["The learned potential PET-OMat, finite-difference Hessian to precondition DFT's relaxation, 2 runs (4 atoms): 1 s each on 4 vCPUs (AMD EPYC).", "VASP, vdW-DF2 relaxation in a fixed cell for the elastic constants, 2 runs (4 atoms, 19×19×19 k-mesh, 1 step): 3.9 to 6.2 min each on 16 vCPUs (AMD EPYC).", "Together these used 2.7 vCPU-hours."]}}